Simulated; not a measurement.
{"formula": "LiRa2AlS4", "space_group": "P2_1/m", "property": "relaxed structure and formation energy", "method": {"name": "r²SCAN+rVV10", "program": "dft", "known_error": "On compounds with a large volume per atom in our tests, it missed measured formation enthalpies by 0.06 eV per atom and volumes by 1.7% on average."}, "notes": ["A learned potential took the relaxation's first steps, and DFT finished it. No distortion of lower symmetry was looked for, except any that an order of spins or orbitals brings, so the crystal may be unstable against one.", "The values with spin–orbit coupling rest on a further run, with no atom moved. All the others leave it out.", "The hull is built from a list of measured and predicted phases of these elements, in the same method. Most of those were relaxed by a learned potential and then loosely by DFT, which in a few left the potential's cell as it was.", "A label such as Ra1 counts that element's sites, in the structure's order.", "The formation energy is relative to bcc Li, bcc Ra, fcc Al and orthorhombic S₈.", "Our list of phases has no other structure of this formula, so none was compared.", "Nearly all the compounds of Ra from which the hull is built are copies of like elements' compounds, so a missing competing phase is likelier than usual.", "Radium has no stable isotope, so this crystal is radioactive.", "The gap in r²SCAN+rVV10 is typically 20 to 30% too narrow, by our tests."], "values": {"formation_energy_eV_per_atom": -1.942, "energy_above_hull_meV_per_atom": 0, "cohesive_energy_eV_per_atom": 4.57, "band_gap_eV": 2.8, "gap_is_direct": false, "least_direct_gap_eV": 2.85, "density_g_per_cm3": 4.91, "volume_Å3_per_atom": 25.95, "magnetic_order": "none", "formation_energy_with_spin_orbit_eV_per_atom": -1.941, "band_gap_with_spin_orbit_eV": 2.78, "least_direct_gap_with_spin_orbit_eV": 2.85, "dimensions_of_bonding": 3, "is_polar": false, "nearest_neighbours_Å": {"Al–S": 2.24, "Li–S": 2.37, "Ra–S": 3.24}, "neighbours": {"Li": "4 S (2 at 2.37, 1 at 2.56 and 1 at 2.57 Å) [LiS₄ tetrahedron, angles 97 to 123°]", "Ra1 and Ra2": "8 S at 3.24 to 3.64 Å", "Al": "4 S (2 at 2.24, 1 at 2.27 and 1 at 2.28 Å) [AlS₄ tetrahedron, angles 101 to 116°]", "S1, S2 and S3": "1 Al at 2.24 to 2.28 Å, 1 Li at 2.37 to 2.57 Å and 4 Ra at 3.24 to 3.64 Å"}, "shortest_distances_of_other_pairs_Å": {"Li–Ra": 3.71, "Ra–Al": 3.84}, "lowest_mixture_of_other_formulas": [{"formula": "Ra4Al2S7", "space_group": "P2_1/m", "share_of_atoms": 0.812, "formation_energy_eV_per_atom": -2.02, "structure_is_by_analogy": true}, {"formula": "Li2S", "space_group": "Fm-3m", "share_of_atoms": 0.188, "formation_energy_eV_per_atom": -1.511, "structure_is_from": "the Materials Project"}], "energy_above_that_mixture_meV_per_atom": -18}, "structure": {"cell": {"a": 7.367, "b": 7.031, "c": 8.359, "beta": 106.45}, "sites": [["Li", "2e", 0.2095, 0.25, 0.3035], ["Ra", "2e", 0.7348, 0.25, 0.4339], ["Ra", "2e", 0.7563, 0.25, 0.9402], ["Al", "2e", 0.2127, 0.25, 0.8002], ["S", "2e", 0.3782, 0.25, 0.0746], ["S", "2e", 0.3888, 0.25, 0.6151], ["S", "4f", 0.0119, 0.0038, 0.7449]], "relaxed_in": "r²SCAN+rVV10", "before_relaxation": {"source": "a guess, made by putting other elements into another crystal's structure, with its cell estimated from like compounds, by learned potentials and a fit to DFT's volumes", "space_group": "P2_1/m", "cell": {"a": 7.408, "b": 7.118, "c": 8.472, "beta": 106.59}, "sites": [["Li", "2e", 0.2124, 0.25, 0.3062], ["Ra", "2e", 0.7372, 0.25, 0.4337], ["Ra", "2e", 0.7561, 0.25, 0.9417], ["Al", "2e", 0.2107, 0.25, 0.7981], ["S", "2e", 0.3695, 0.25, 0.0698], ["S", "2e", 0.3869, 0.25, 0.6173], ["S", "4f", 0.0102, 0.0046, 0.7425]]}}, "notes_on_the_results": {"notes": ["Through its 4 S, Li shares edges with 7 Ra, and corners with 2 Ra and 4 Al. Through its 8 S, Ra1 shares faces with 2 Ra, edges with 4 Li, 6 Ra and 3 Al, and corners with 6 Ra and 2 Al. Through its 8 S, Ra2 shares faces with 2 Ra, edges with 3 Li, 6 Ra and 4 Al, and corners with 2 Li and 6 Ra. Through its 4 S, Al shares edges with 7 Ra, and corners with 4 Li and 2 Ra.", "The relaxed crystal is itself among the listed phases, one built by analogy with a form of LiBa₂AlS₄.", "No moments survive from a start with parallel spins.", "The band gap is indirect, from Γ to the zone-boundary point k = (0.5, 0, 0). The least direct gap lies at the zone-boundary point k = (0.5, 0, 0). Here k is in the reciprocal axes of the conventional cell."]}, "run_times": {"relaxation_and_ground_state": ["The learned potential PET-MAD, first guess at the structure, which DFT may not use (16 atoms): 7 s on 4 vCPUs (AMD EPYC).", "r²SCAN+rVV10 single point, 2 runs (16 atoms): 35 s (3×3×3 k-mesh) and 2.4 min (24 k-points, spin-polarised) on 4 vCPUs (Intel Xeon).", "r²SCAN+rVV10 single point (16 atoms, 96 k-points): 8 s on 16 vCPUs (AMD EPYC).", "r²SCAN+rVV10 relaxation (16 atoms, 24 k-points, 6 steps): 67 s on 16 vCPUs (Intel Xeon).", "r²SCAN+rVV10 single point with band energies, 2 runs (16 atoms, 24 k-points): 8 s (bands at 30 k-points) and 30 s (bands at 81 k-points) on 16 vCPUs.", "r²SCAN+rVV10 single point with band energies (16 atoms, 24 k-points, bands at 11 k-points): 68 s on 4 vCPUs (Intel Xeon).", "r²SCAN+rVV10+SOC single point with band energies (16 atoms, 3×3×3 k-mesh, bands at 13 k-points): 2.1 min on 16 vCPUs (Intel Xeon).", "Together these used 81 vCPU-minutes."]}}